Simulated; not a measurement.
{"series": "Permittivity and gap: rutile TiO₂ with 1 M for Ti and 1 Ta for Ti in 8 formula units, in the lowest arrangement found, stress-free", "what_changes": "M", "about": "These values are gathered from the members' own records, and the series may have further members that aren't given here. A pair of members is compared in the methods that have both. The methods disagree on it if two put it in opposite orders, each by more than any stated margin, and it's otherwise too close to tell if one is within that margin. Signs are counted likewise. A percentage is null where the mean size is within the margin. Agreement between methods doesn't show that they're right.", "quantities": [{"quantity": "1000 over the mean static permittivity"}, {"quantity": "the permittivity between fields of ±1 MV/cm along the most polarisable axis", "methods_and_checks": ["DFT in VASP at 0 K, in small ordered cells, from structures that the learned potential PET-MAD proposed. Each functional has its own relaxations. Of the checks against measurements that bear on such cells, r²SCAN+rVV10 passed none and missed 1, as the members' records say. A doped cell is one arrangement in one shape of cell, either of which can decide the sign of a change."], "agreement": {"margin": 5.8, "all methods": {"on_each_pair's_order": {"agree": 53, "disagree": 15, "too_close_to_tell": 10}}}}, {"quantity": "the gap, in eV", "methods_and_checks": ["DFT in VASP at 0 K, in small ordered cells, from structures that the learned potential PET-MAD proposed. Each functional has its own relaxations, but for the hybrids and any G₀W₀, which are on the r²SCAN+rVV10 structures. Of the checks against measurements that bear on such cells, HSE06 passed 1 and missed none, as the members' records say. A doped cell is one arrangement in one shape of cell, either of which can decide the sign of a change."], "agreement": {"margin": 0.02, "all methods": {"on_each_pair's_order": {"agree": 50, "disagree": 1, "too_close_to_tell": 27}}}}]}